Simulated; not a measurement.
{"formula": "AgN3O4", "space_group": "Pbca", "property": "band gap under pressure", "method": {"name": "r²SCAN, from cells of slightly less and more volume with the shape and atoms relaxed, at 0 K", "program": "dft", "known_error": "In our tests of r²SCAN on nine mostly stiff crystals without moments, the gap's dE/d ln V was on average 1.0 eV from the measured one and its dE/dP 7 meV per GPa, though a soft crystal's error per GPa can be many times that."}, "notes": ["The remaining notes are on the crystal's structure and ground state.", "r²SCAN puts Cu's and Ag's filled d levels too high, so such a compound's gap is typically 0.8 to 1.5 eV too narrow, and can close."], "caution": "Some of these results are doubtful; see the notes after them.", "structure": {"cell": {"a": 5.796, "b": 9.844, "c": 13.798}, "sites": [["Ag", "8c", 0.0516, 0.1045, 0.1378], ["N", "8c", 0.0923, 0.6801, 0.8684], ["N", "8c", 0.0826, 0.578, 0.8028], ["N", "8c", 0.1605, 0.6443, 0.9605], ["O", "8c", 0.0772, 0.6176, 0.717], ["O", "8c", 0.068, 0.0435, 0.3243], ["O", "8c", 0.1269, 0.7339, 0.0205], ["O", "8c", 0.2365, 0.0376, 0.9793]], "relaxed_in": "r²SCAN", "starting_structure": "a measured one from the Crystallography Open Database"}, "values": {"gap_slope_with_pressure_meV_per_GPa": -38.0, "gap_slope_with_log_volume_eV": 0.64, "least_direct_gap_slope_with_log_volume_eV": 0.64, "hydrostatic_bulk_modulus_GPa": 16.9}, "ground_state": {"method": "r²SCAN", "program": "dft", "energy_above_hull_meV_per_atom": 257, "band_gap_eV": 2.12, "magnetic_order": "none"}, "notes_on_the_results": {"notes": ["With 2% less and more volume (steps of 0.02 in ln V), and the shape and atoms relaxed, the pressure changes by +0.39 and −0.28 GPa, which is a bulk modulus of 16.9 GPa. Each 1% of volume changes a by 0.74%, b by 0.53% and c by −0.26%.", "The r²SCAN gap changes by −10 meV when squeezed and by +15 meV when stretched, so dE/d ln V is 0.64 eV and dE/dP is −38.0 meV per GPa.", "The gap stays direct, so the least direct gap has nearly the same slope.", "A slope of under 1 eV in the volume is within the method's error, so even its sign is unsure."]}, "run_times": {"this_property": ["r²SCAN relaxation in a fixed cell, 8 runs (64 atoms, 48 k-points): from 77 s (6 steps) to 2.9 min (9 steps) on 16 vCPUs (Intel Xeon), summing to 15 min.", "r²SCAN single point with band energies, 3 runs (64 atoms, 12 k-points, bands at 68 k-points): 48 to 64 s each on 16 vCPUs (Intel Xeon), summing to 2.8 min.", "Together these used 4.8 vCPU-hours."]}}